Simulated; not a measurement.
{"formula": "Mn(BF4)F", "space_group": "C2/c", "property": "phonon spectrum", "method": {"name": "harmonic phonons by finite displacements in r²SCAN+U", "program": "Our DFT code for the forces and phonopy 4.13 for the interpolation, with our own scripts for the force constants and sums", "known_error": "In our tests of r²SCAN, 11 of 136 crystals with a measured structure had an imaginary mode, and in 7 crystals whose lowest mode was at 20i to 73i cm⁻¹, VASP's lay within 9 cm⁻¹ of it."}, "notes": ["The LO–TO splitting is from Born charges and ε∞ found by perturbation theory in our DFT code with PBEsol+U, on the crystal as relaxed in PBEsol+U, with a U of 3.9 eV on Mn, so the longitudinal modes and the highest frequency are less sure than the rest.", "The optical frequencies at Γ are without the shift of the longitudinal modes.", "The zone's boundary is listed only where a wave doubles the cell.", "A negative frequency is an imaginary one.", "Wavevectors q are in the reciprocal axes of the conventional cell.", "The remaining notes are on the crystal's structure and ground state.", "In our tests on five chlorides and bromides, the gap in r²SCAN with a U was up to 1.5 eV too narrow. We have tested no fluoride, whose gap may be several eV too narrow.", "r²SCAN+U can choose the wrong magnetic order, or give one to a crystal that really has none."], "caution": "Some of these results are doubtful; see the notes after them.", "values": {"has_imaginary_modes": null, "highest_frequency_cm-1": 1168, "optical_frequencies_at_gamma_cm-1": [43, 49, 60, 75, 76, 84, 105, 108, 134, 145, 149, 154, 155, 174, 181, 200, 211, 224, 338, 339, 363, 367, 374, 482, 511, 515, 525, 526, 527, 530, 542, 784, 787, 998, 1021, 1029, 1041, 1063, 1089], "highest_longitudinal_frequency_at_gamma_cm-1": 1168, "frequencies_at_zone_boundary_cm-1": {"q = (1/2, 1/2, 0)": [27, 30, 44, 61, 71, 74, 74, 78, 86, 105, 123, 129, 138, 142, 148, 165, 166, 188, 216, 221, 251, 336, 342, 364, 369, 373, 477, 512, 513, 523, 529, 531, 534, 542, 785, 787, 1009, 1023, 1044, 1048, 1060, 1158], "q = (1, 0, 0)": [37, 43, 48, 62, 64, 69, 72, 74, 80, 108, 110, 134, 150, 151, 156, 163, 174, 177, 208, 210, 227, 335, 342, 367, 374, 376, 480, 512, 514, 524, 525, 531, 534, 542, 784, 784, 1003, 1023, 1069, 1071, 1086, 1093], "q = (0, 0, 1/2)": [38, 38, 45, 45, 63, 63, 80, 80, 94, 94, 130, 130, 141, 141, 152, 152, 187, 187, 223, 223, 277, 277, 339, 339, 367, 367, 512, 512, 524, 524, 527, 527, 547, 547, 786, 786, 1021, 1021, 1043, 1043, 1105, 1105], "q = (1/2, 1/2, 1/2)": [43, 48, 57, 58, 66, 69, 86, 92, 98, 107, 123, 127, 135, 137, 151, 157, 186, 194, 217, 219, 277, 280, 338, 341, 366, 371, 507, 511, 515, 516, 525, 527, 546, 550, 784, 786, 1011, 1021, 1037, 1052, 1093, 1124], "q = (1, 0, 1/2)": [44, 44, 60, 60, 74, 74, 85, 85, 102, 102, 131, 131, 141, 141, 150, 150, 187, 187, 213, 213, 281, 281, 339, 339, 369, 369, 506, 506, 514, 514, 530, 530, 544, 544, 784, 784, 1019, 1019, 1057, 1057, 1097, 1097]}, "dispersion_cm-1": {"(ζ, 0, 0)": {"ζ = 0": [0, 0, 0, 43, 49, 61, 75, 76, 84, 105, 108, 134, 149, 154, 155, 169, 178, 181, 200, 211, 293, 338, 339, 363, 367, 374, 482, 511, 515, 525, 526, 527, 531, 542, 784, 787, 998, 1021, 1029, 1041, 1089, 1168], "ζ = 1/2": [-13, 36, 38, 63, 64, 67, 79, 80, 91, 106, 121, 121, 133, 135, 158, 171, 185, 196, 217, 221, 222, 336, 341, 366, 368, 372, 479, 512, 512, 525, 527, 529, 532, 545, 784, 786, 1000, 1028, 1044, 1059, 1068, 1146], "ζ = 1": [37, 43, 48, 62, 64, 69, 72, 74, 80, 108, 110, 134, 150, 151, 156, 163, 174, 177, 208, 210, 227, 335, 342, 367, 374, 376, 480, 512, 514, 524, 525, 531, 534, 542, 784, 784, 1003, 1023, 1069, 1071, 1086, 1093]}, "(0, ζ, 0)": {"ζ = 0": [0, 0, 0, 43, 49, 60, 75, 76, 84, 105, 108, 134, 145, 153, 154, 162, 174, 181, 211, 224, 258, 339, 339, 363, 367, 385, 482, 511, 515, 525, 526, 527, 530, 542, 786, 787, 998, 1021, 1029, 1063, 1089, 1137], "ζ = 5/12*": [-25, 23, 39, 50, 60, 64, 71, 73, 79, 107, 130, 132, 145, 147, 155, 163, 171, 183, 208, 224, 241, 336, 341, 364, 372, 377, 480, 512, 513, 526, 528, 529, 533, 535, 785, 786, 998, 1032, 1037, 1072, 1083, 1121], "ζ = 1/2": [30, 37, 40, 48, 64, 65, 73, 73, 81, 105, 133, 136, 139, 148, 154, 166, 169, 180, 206, 225, 235, 336, 341, 366, 373, 375, 479, 512, 514, 525, 529, 531, 533, 537, 785, 786, 999, 1034, 1036, 1074, 1081, 1119], "ζ = 1": [37, 43, 48, 62, 64, 69, 72, 74, 80, 108, 110, 134, 150, 151, 156, 163, 174, 177, 208, 210, 227, 335, 342, 367, 374, 376, 480, 512, 514, 524, 525, 531, 534, 542, 784, 784, 1003, 1023, 1069, 1071, 1086, 1093]}, "(0, 0, ζ)": {"ζ = 0": [0, 0, 0, 43, 49, 60, 75, 76, 84, 108, 112, 134, 149, 154, 155, 155, 181, 182, 200, 211, 240, 338, 339, 363, 367, 374, 482, 511, 515, 526, 526, 527, 542, 573, 784, 787, 1021, 1029, 1036, 1041, 1089, 1118], "ζ = 1/4*": [17, 35, 36, 55, 58, 60, 69, 80, 82, 108, 117, 137, 140, 147, 153, 154, 183, 188, 206, 228, 236, 333, 339, 344, 364, 370, 501, 512, 515, 524, 525, 529, 542, 564, 785, 787, 1020, 1026, 1039, 1043, 1094, 1115], "ζ = 1/2": [38, 38, 45, 45, 63, 63, 80, 80, 94, 94, 130, 130, 141, 141, 152, 152, 187, 187, 223, 223, 277, 277, 339, 339, 367, 367, 512, 512, 524, 524, 527, 527, 547, 547, 786, 786, 1021, 1021, 1043, 1043, 1105, 1105]}}, "density_of_states": {"bin_width_cm-1": 100, "percent_of_modes": [21, 21, 8, 11, 2, 17, 0, 5, 0, 0, 12, 2], "percent_imaginary": 0.1}, "mean_frequency_cm-1": null, "zero_point_energy_meV_per_atom": null, "vibrational_entropy_J_per_K_mol_atoms": null, "isochoric_heat_capacity_J_per_K_mol_atoms": null}, "structure": {"cell": {"a": 7.731, "b": 7.23, "c": 7.581, "beta": 119.98}, "sites": [["Mn", "4a", 0, 0, 0], ["B", "4e", 0, 0.402, 0.25], ["F", "4e", 0, 0.9201, 0.25], ["F", "8f", 0.0135, 0.2902, 0.4082], ["F", "8f", 0.1699, 0.5134, 0.3256]], "relaxed_in": "r²SCAN+U (U = 1.7 eV on Mn)", "starting_structure": "a calculated one from the Alexandria database"}, "ground_state": {"method": "r²SCAN+U", "program": "our DFT code", "energy_above_hull_meV_per_atom": 15, "magnetic_order": "antiferromagnetic"}, "notes_on_the_results": {"notes": ["The force constants are from frozen waves at 6 distinct wavevectors, on a superlattice that is at least 10 Å across. One more wave was calculated, where the interpolation was imaginary. One further wave was calculated apart, and the interpolation doesn't use it.", "It isn't settled whether any mode is imaginary. The lowest calculated mode is 13i cm⁻¹ at q = (1/2, 0, 0). That mode's stiffness is within the calculation's noise of zero. It has 89% of its kinetic energy on F. F moves furthest.", "The sums over the modes don't count as values, since they need every mode to be real, which is in doubt. With every imaginary mode taken as a real one of the same size, the sums over the zone give a mean frequency of 391 cm⁻¹, a zero-point energy of 72.7 meV per atom, and at 298 K an entropy of 24.7 and a heat capacity of 18.2 J/(K·mol of atoms). The lowest gap in the spectrum runs from 385 to 477 cm⁻¹.", "The forces are those of its calculated antiferromagnetic order at 0 K.", "The dispersion's lines are in the reciprocal axes of the conventional cell, and run from Γ up to the wave that doubles the primitive cell. A point with * is interpolated, which is least sure for the lowest branches, and can make a real mode imaginary. At ζ = 0 the longitudinal modes have their shift for that direction. A mode with * that lies below the lowest calculated one may be the interpolation's own error. Here the interpolation may well make the lowest modes too soft."]}, "run_times": {"this_property": ["Our DFT code, r²SCAN+U single point, 132 runs (spin-polarised): from 6 s (14 atoms, 72 k-points) to 43 s (56 atoms, 18 k-points) on 16 vCPUs, summing to 45 min.", "Our DFT code, PBEsol+U single point (14 atoms, 63 k-points, spin-polarised): 11 s on 4 vCPUs (AMD EPYC).", "Our DFT code, PBEsol+U single point (14 atoms, 200 k-points, spin-polarised): 14 s on 16 vCPUs (AMD EPYC).", "Our DFT code, PBEsol+U relaxation (14 atoms, 63 k-points, spin-polarised, 7 steps): 18 s on 16 vCPUs (AMD EPYC).", "Our DFT code, PBEsol+U single point with band energies, 2 runs (14 atoms, 200 k-points, spin-polarised): 14 s (bands at 30 k-points) and 21 s (bands at 133 k-points) on 16 vCPUs.", "Our DFT code, PBEsol+U DFPT permittivity and Born charges with their ground state (14 atoms, 45 k-points, further k-points of its own for the field's response, spin-polarised): 37 s on 16 vCPUs (Intel Xeon).", "phonopy, phonon spectrum and thermal properties from given force constants (14 atoms): 6 s on 4 vCPUs (AMD EPYC).", "phonopy, phonon density of states from given force constants (14 atoms): 3 s on 4 vCPUs (AMD EPYC).", "phonopy, phonon dispersion from given force constants (14 atoms): 1 s on 4 vCPUs (AMD EPYC).", "Together these used 13 vCPU-hours."]}}